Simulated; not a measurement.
{"formula": "Tl2CdI2F2", "space_group": "I4/mmm", "property": "Bader charges", "method": {"name": "r²SCAN+rVV10, with Bader's analysis of the density", "program": "our DFT code", "known_error": "In our tests on over 100 crystals, our DFT code's and VASP's mean charges of an element differed by 0.01 e in the median, and by about 0.3 e at most, in perchlorates, where our DFT code's match a calculation with all the electrons."}, "notes": ["A Bader charge is not an oxidation state: in a salt it's usually smaller, and in an alloy it also counts how the atoms share the space.", "Our own script averages the atoms' charges, and gives any maximum of the density on a bond between two like atoms of a non-metal or metalloid to those atoms.", "The values leave out spin–orbit coupling.", "The remaining notes are on the crystal's structure and ground state.", "Without spin–orbit coupling, the gap in r²SCAN+rVV10 of a halide of Tl or Pb is typically about 10% too narrow.", "With spin–orbit coupling a gap in r²SCAN+rVV10 is usually too narrow, so it needn't be nearer the real one than the gap without."], "structure": {"cell": {"a": 4.663, "c": 16.921}, "sites": [["Tl", "4e", 0, 0, 0.3907], ["Cd", "2a", 0, 0, 0], ["I", "4e", 0, 0, 0.1698], ["F", "4c", 0, 0.5, 0]], "relaxed_in": "r²SCAN+rVV10", "starting_structure": "a calculated one from the Alexandria database"}, "values": {"mean_charges_e": {"Tl": 0.69, "Cd": 1.25, "I": -0.51, "F": -0.81}, "mean_basin_volumes_Å3": {"Tl": 27.6, "Cd": 15.5, "I": 42.7, "F": 13.9}}, "ground_state": {"method": "r²SCAN+rVV10", "program": "our DFT code", "energy_above_hull_meV_per_atom": 45, "magnetic_order": "none"}, "run_times": {"this_property": ["Our DFT code, r²SCAN+rVV10 single point with Bader charges (7 atoms, 243 k-points): 7 s on 4 vCPUs (AMD EPYC)."]}}